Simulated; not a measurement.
{"formula": "Cs2PaNpSe6", "space_group": "Fm-3m", "property": "altermagnetism and spin splitting", "method": {"name": "r²SCAN+rVV10", "program": "dft", "known_error": "Its classing of a given order agreed with a second analysis for all 137 antiferromagnets in our tests, so it is as sure as the calculated order and structure."}, "notes": ["In the calculated order, spins are opposed in half of the Np–Np pairs at 7.78 Å and in all at 11.01 Å. The real crystal's pattern can be another.", "The values leave out spin–orbit coupling.", "The remaining notes are on the crystal's structure and ground state.", "Few compounds of Pa have been made, so a missing competing phase is likelier than usual.", "A partly filled 5f shell has several states in r²SCAN, and a calculation can end in one that is up to 0.1 eV per atom above the lowest, with another gap and another ranking of the magnetic orders.", "The moments on neptunium are the spins alone, without the orbital moment, which opposes the spin and is usually as large or larger. The real moments on neptunium, and their order, may be quite different, or they may vanish.", "r²SCAN puts the filled 5f levels of protactinium and neptunium too high and the empty ones too low, which can close a gap.", "r²SCAN+rVV10 can give a metal moments that are too large, or that the real one lacks, and can choose the wrong order."], "caution": "The crystal's structure or ground state is in some doubt; see the notes after the results.", "values": {"is_altermagnet": false, "largest_spin_moment_within_a_sphere_μB": 2.94}, "structure": {"cell": {"a": 11.005}, "sites": [["Cs", "8c", 0.25, 0.25, 0.25], ["Pa", "4a", 0, 0, 0], ["Np", "4b", 0.5, 0.5, 0.5], ["Se", "24e", 0.2486, 0, 0]], "relaxed_in": "r²SCAN+rVV10", "starting_structure": "a calculated one from the Alexandria database"}, "ground_state": {"method": "r²SCAN+rVV10", "program": "dft", "energy_above_hull_meV_per_atom": 46, "magnetic_order": "antiferromagnetic", "kind_of_order_is_decided_in_this_method": false}, "notes_on_the_results": {"notes": ["It isn't an altermagnet, since a translation takes one spin's atoms to the other's, which makes the two spins' bands the same at every k-point. None of the orders that were searched is one.", "The remaining notes are on the crystal's structure and ground state.", "Its orders lie further apart than couplings of spins could put them, mostly by their fillings of the 5f orbitals, so the order is in doubt."]}}